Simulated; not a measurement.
{"material": "amorphous Si₁O₁.₄₅N₀.₃₆ on Ge", "family": "amorphous insulators on silicon, germanium and other cubic channels", "design": {"channel": "Ge", "host": "Si", "guest": null, "share": 0.1, "nitrogen": 0.2}, "what": "one periodic stack of amorphous Si₁O₁.₄₅N₀.₃₆ and Ge(001), with two interfaces", "formula": "Ge88N22O87Si52", "method": "A stack is periodic, with two abrupt interfaces on Ge(001), and has no native oxide, interlayer, hydrogen or fixed charge. The insulator has just enough extra anions to take the electrons of the faces' cut bonds. The insulator was melted and quenched between the faces by the learned potential PET-MAD, with every mass set to 25 u, under restraints that keep the channel whole, its back bonds free of anions, the anions apart and the film unpolarised. Then r²SCAN relaxed it for up to about eight steps at one k-point, with the channel's inner planes held, and lined up the two sides by the potentials at their atoms. The insulator's edges are medians over 6 cells of the glass alone, which PET-MAD quenched and r²SCAN relaxed. They are from PBE0 with 1/ε∞ of exact exchange, in one snapshot of PET-MAD's zero-point and 300 K vibrations. The channel's edges are HSE06's at r²SCAN's lattice, with the valence edge raised as spin–orbit coupling raises r²SCAN's. The code is our DFT code, but for the channel's lattice and spin–orbit shift and the glass's ε∞, which are VASP's.", "check_against_measurements": {"summary": "This method failed its check, against internal photoemission from one group on 12 channels and photoemission from seven groups on silicon. Between channels, a change in the insulator's conduction edge over the channel's valence edge was 0.68 eV off (root mean square), where 0.5 was allowed and predicting no change gives 0.70. A change of insulator was 0.69 eV off for electrons, against 0.64, and 0.87 for holes, against 0.92. Without silica, both were about twice as far off as predicting no change. Against internal photoemission, the conduction edges of insulators other than silica lay 0.5 eV too low on silicon, on average, and 0.5 eV too high on germanium. Barriers for holes were 0.7 eV too high on average, and Al₂O₃'s and HfO₂'s on silicon 0.9 to 2.3 eV too high. Nine of the alloy channels weren't compared, SiGe among them. The channel's gap, which the barrier for electrons subtracts, is unchecked, as are the density, the permittivity and the bonds.", "properties": {}}, "caveats": ["The potential feels no long-range field, and it sets where the ions near the interface end up, and so the interface's dipole. Melting eight pairs again in r²SCAN moved their mean barriers by up to 0.7 eV, and the standard errors leave that out.", "A stack has a gap if r²SCAN gives it over 0.3 eV at its one k-point. The others are averaged in, and the mean is unsound if they are the majority.", "By our own rule, a cell is partly crystallised if its cations' strongest Bragg peak is over half a perfect crystal's. Glassy ones have 0.15 to 0.4 of it, and some lie between.", "The hybrid's gaps of these glasses can miss those of real films by about 2 eV either way. Silica's is 9.9 eV against a measured 8.9 (Afanas'ev and Stesmans, 2000)."], "this_stack": {"electron_barrier_ev": null, "hole_barrier_ev": null, "r2scan_gap_at_one_k_point_ev": 0.05}, "mean_of_all_stacks": {"electron_barrier_ev": null, "hole_barrier_ev": null, "percent_with_a_gap": 10.0}, "partly_crystallised": false, "strongest_bragg_peak_of_the_cations": 0.202, "mean_atom_of_the_channel_faces": {"bonds_to_insulator_anions": 1.625, "bonds_to_insulator_cations": 0.062, "bonds_along_the_face": 0.125, "share_with_under_four_bonds": 0.312}, "largest_force_left_ev_angstrom": 0.078, "quench_ps": 13.8, "structure_from_learned_potential": {"lattice_angstrom": [[11.361, 0.0, 0.0], [0.0, 11.361, 0.0], [0.0, 0.0, 33.941]], "sites_fractional": [["Ge", 0.0417, 0.005, 0.4193], ["Ge", 0.2142, 0.2114, 0.4271], ["Ge", 0.0303, 0.5966, 0.4156], ["Ge", 0.2627, 0.7594, 0.4075], ["Ge", 0.4606, 0.9696, 0.432], ["Ge", 0.7975, 0.2716, 0.4181], ["Ge", 0.5198, 0.5224, 0.4306], ["Ge", 0.6873, 0.6772, 0.4274], ["Ge", 0.1103, 0.4134, 0.3832], ["Ge", 0.3805, 0.1285, 0.3828], ["Ge", 0.137, 0.8849, 0.3683], ["Ge", 0.3941, 0.615, 0.377], ["Ge", 0.6341, 0.3912, 0.3832], ["Ge", 0.8843, 0.1106, 0.3797], ["Ge", 0.6196, 0.8674, 0.3858], ["Ge", 0.8579, 0.6601, 0.3764], ["Ge", 0.0011, 0.2558, 0.3385], ["Ge", 0.2625, 0.0152, 0.3331], ["Ge", 0.0022, 0.7579, 0.3329], ["Ge", 0.2565, 0.5014, 0.3367], ["Ge", 0.508, 0.2579, 0.3395], ["Ge", 0.7457, 0.9938, 0.3388], ["Ge", 0.504, 0.7542, 0.3358], ["Ge", 0.7592, 0.5048, 0.3359], ["Ge", 0.125, 0.125, 0.2929], ["Ge", 0.375, 0.375, 0.2929], ["Ge", 0.125, 0.625, 0.2929], ["Ge", 0.375, 0.875, 0.2929], ["Ge", 0.625, 0.125, 0.2929], ["Ge", 0.875, 0.375, 0.2929], ["Ge", 0.625, 0.625, 0.2929], ["Ge", 0.875, 0.875, 0.2929], ["Ge", 0.0, 0.0, 0.251], ["Ge", 0.25, 0.25, 0.251], ["Ge", 0.0, 0.5, 0.251], ["Ge", 0.25, 0.75, 0.251], ["Ge", 0.5, 0.0, 0.251], ["Ge", 0.75, 0.25, 0.251], ["Ge", 0.5, 0.5, 0.251], ["Ge", 0.75, 0.75, 0.251], ["Ge", 0.125, 0.375, 0.2092], ["Ge", 0.375, 0.125, 0.2092], ["Ge", 0.125, 0.875, 0.2092], ["Ge", 0.375, 0.625, 0.2092], ["Ge", 0.625, 0.375, 0.2092], ["Ge", 0.875, 0.125, 0.2092], ["Ge", 0.625, 0.875, 0.2092], ["Ge", 0.875, 0.625, 0.2092], ["Ge", 0.0, 0.25, 0.1674], ["Ge", 0.25, 0.0, 0.1674], ["Ge", 0.0, 0.75, 0.1674], ["Ge", 0.25, 0.5, 0.1674], ["Ge", 0.5, 0.25, 0.1674], ["Ge", 0.75, 0.0, 0.1674], ["Ge", 0.5, 0.75, 0.1674], ["Ge", 0.75, 0.5, 0.1674], ["Ge", 0.125, 0.125, 0.1255], ["Ge", 0.375, 0.375, 0.1255], ["Ge", 0.125, 0.625, 0.1255], ["Ge", 0.375, 0.875, 0.1255], ["Ge", 0.625, 0.125, 0.1255], ["Ge", 0.875, 0.375, 0.1255], ["Ge", 0.625, 0.625, 0.1255], ["Ge", 0.875, 0.875, 0.1255], ["Ge", 0.0037, 0.9984, 0.0854], ["Ge", 0.2439, 0.2616, 0.0847], ["Ge", 0.9934, 0.5112, 0.0823], ["Ge", 0.2502, 0.7476, 0.0823], ["Ge", 0.4981, 0.9999, 0.0849], ["Ge", 0.7525, 0.249, 0.0852], ["Ge", 0.4964, 0.5044, 0.0808], ["Ge", 0.7494, 0.7437, 0.0831], ["Ge", 0.1406, 0.4064, 0.0442], ["Ge", 0.3713, 0.1332, 0.0461], ["Ge", 0.1118, 0.8669, 0.0416], ["Ge", 0.3646, 0.6238, 0.0366], ["Ge", 0.6309, 0.3719, 0.042], ["Ge", 0.8896, 0.1323, 0.0467], ["Ge", 0.623, 0.8712, 0.0451], ["Ge", 0.8589, 0.62, 0.035], ["Ge", 0.0026, 0.2824, 0.0098], ["Ge", 0.2449, 0.0024, 0.0066], ["Ge", 0.951, 0.7878, 0.997], ["Ge", 0.2654, 0.4865, 0.986], ["Ge", 0.5531, 0.1942, 0.0092], ["Ge", 0.7582, 0.0022, 0.0115], ["Ge", 0.486, 0.7694, 0.9986], ["Ge", 0.7788, 0.439, 0.9932], ["N", 0.6128, 0.1254, 0.7039], ["Si", 0.0983, 0.6643, 0.9306], ["N", 0.1751, 0.5277, 0.7019], ["N", 0.4125, 0.9378, 0.7817], ["O", 0.2147, 0.1503, 0.6442], ["O", 0.9692, 0.7486, 0.812], ["Si", 0.3844, 0.2143, 0.8187], ["O", 0.5346, 0.1104, 0.5499], ["O", 0.1737, 0.7429, 0.838], ["O", 0.9887, 0.5251, 0.4652], ["O", 0.3368, 0.3337, 0.6167], ["Si", 0.1782, 0.1727, 0.9412], ["Si", 0.5666, 0.2035, 0.7464], ["Si", 0.4871, 0.4493, 0.7268], ["N", 0.8917, 0.3161, 0.4542], ["Si", 0.6063, 0.1768, 0.866], ["Si", 0.9038, 0.892, 0.7109], ["Si", 0.7286, 0.9771, 0.6048], ["Si", 0.5154, 0.8395, 0.7795], ["Si", 0.2372, 0.8713, 0.5442], ["O", 0.1292, 0.3648, 0.648], ["O", 0.5416, 0.6837, 0.6619], ["Si", 0.801, 0.6202, 0.5718], ["O", 0.4243, 0.9103, 0.9138], ["O", 0.5677, 0.8762, 0.5334], ["O", 0.8794, 0.5678, 0.5357], ["O", 0.696, 0.6952, 0.5524], ["Si", 0.9041, 0.0139, 0.8447], ["O", 0.088, 0.5949, 0.6324], ["Si", 0.5052, 0.7928, 0.9112], ["Si", 0.3091, 0.5736, 0.6855], ["O", 0.4639, 0.7132, 0.7972], ["Si", 0.0088, 0.3582, 0.8025], ["Si", 0.6646, 0.9114, 0.8519], ["O", 0.4899, 0.3515, 0.933], ["N", 0.6475, 0.0921, 0.9884], ["O", 0.7181, 0.1757, 0.7596], ["Si", 0.5072, 0.6975, 0.7088], ["O", 0.6086, 0.036, 0.864], ["O", 0.8177, 0.5453, 0.8634], ["N", 0.1659, 0.916, 0.7829], ["N", 0.6465, 0.0921, 0.6228], ["O", 0.283, 0.1115, 0.8179], ["O", 0.7952, 0.633, 0.7675], ["O", 0.6009, 0.6253, 0.8501], ["O", 0.9016, 0.1312, 0.8721], ["O", 0.6509, 0.8583, 0.6049], ["N", 0.4833, 0.1944, 0.7841], ["O", 0.0021, 0.7536, 0.9494], ["O", 0.531, 0.2756, 0.6478], ["O", 0.8527, 0.2341, 0.7016], ["Si", 0.4462, 0.3869, 0.6413], ["O", 0.351, 0.8543, 0.437], ["O", 0.6277, 0.4209, 0.8742], ["N", 0.3159, 0.607, 0.634], ["O", 0.2042, 0.7491, 0.9121], ["Si", 0.9503, 0.496, 0.8713], ["O", 0.0439, 0.9318, 0.7105], ["O", 0.0289, 0.9449, 0.8445], ["O", 0.8754, 0.7952, 0.6777], ["O", 0.1452, 0.2741, 0.5789], ["O", 0.62, 0.8217, 0.8859], ["O", 0.1546, 0.5875, 0.9655], ["Si", 0.0697, 0.3856, 0.562], ["O", 0.3797, 0.5355, 0.8387], ["O", 0.0241, 0.6279, 0.7517], ["O", 0.7813, 0.346, 0.6446], ["O", 0.7511, 0.5054, 0.593], ["Si", 0.3243, 0.4647, 0.8012], ["O", 0.4261, 0.0694, 0.661], ["Si", 0.1597, 0.9494, 0.7355], ["Si", 0.4659, 0.6268, 0.6243], ["O", 0.3601, 0.9418, 0.5395], ["Si", 0.0806, 0.8359, 0.818], ["Si", 0.3827, 0.0016, 0.9461], ["N", 0.2379, 0.0377, 0.9527], ["O", 0.8683, 0.0738, 0.8024], ["O", 0.1144, 0.2037, 0.9822], ["N", 0.946, 0.4725, 0.6837], ["N", 0.4959, 0.0356, 0.4762], ["O", 0.3918, 0.9263, 0.9891], ["Si", 0.0797, 0.7968, 0.474], ["O", 0.5121, 0.4915, 0.6168], ["N", 0.1395, 0.3554, 0.4354], ["O", 0.1528, 0.5057, 0.5692], ["N", 0.1276, 0.1036, 0.448], ["O", 0.7672, 0.4289, 0.7259], ["Si", 0.4671, 0.6454, 0.8375], ["N", 0.902, 0.3567, 0.9794], ["N", 0.3676, 0.6727, 0.7158], ["O", 0.8868, 0.8294, 0.7521], ["Si", 0.7947, 0.1965, 0.8002], ["O", 0.1856, 0.8442, 0.5011], ["Si", 0.0182, 0.3755, 0.4689], ["Si", 0.9999, 0.2352, 0.8755], ["Si", 0.7998, 0.3724, 0.5982], ["N", 0.1376, 0.7008, 0.4384], ["N", 0.2143, 0.753, 0.5796], ["N", 0.4584, 0.2191, 0.8653], ["Si", 0.6544, 0.1482, 0.574], ["O", 0.8252, 0.0086, 0.7097], ["Si", 0.3016, 0.973, 0.8088], ["Si", 0.2645, 0.7892, 0.8713], ["O", 0.2526, 0.0237, 0.7113], ["O", 0.5881, 0.5646, 0.7309], ["O", 0.5681, 0.335, 0.7277], ["N", 0.5211, 0.7183, 0.9518], ["N", 0.7815, 0.6545, 0.4666], ["Si", 0.8981, 0.6216, 0.4922], ["O", 0.2791, 0.2636, 0.9247], ["O", 0.0615, 0.2589, 0.8327], ["O", 0.5671, 0.8007, 0.7354], ["Si", 0.7608, 0.1333, 0.7129], ["O", 0.8548, 0.94, 0.6218], ["Si", 0.9098, 0.811, 0.6313], ["Si", 0.0756, 0.4881, 0.6654], ["Si", 0.9181, 0.7018, 0.7702], ["Si", 0.6889, 0.5142, 0.8456], ["O", 0.9377, 0.374, 0.5823], ["Si", 0.627, 0.3652, 0.9178], ["O", 0.0482, 0.8349, 0.6324], ["O", 0.8526, 0.9041, 0.9838], ["O", 0.3008, 0.3335, 0.8168], ["N", 0.4063, 0.4498, 0.6857], ["O", 0.7136, 0.2791, 0.5736], ["O", 0.2847, 0.9205, 0.8548], ["O", 0.0667, 0.3911, 0.7609], ["O", 0.0573, 0.3646, 0.5143], ["Si", 0.1202, 0.5218, 0.748], ["O", 0.7507, 0.0446, 0.5626], ["O", 0.6615, 0.2282, 0.9076], ["Si", 0.5969, 0.7851, 0.568], ["O", 0.4067, 0.7296, 0.8745], ["O", 0.2163, 0.5387, 0.7835], ["O", 0.1583, 0.9588, 0.573], ["O", 0.6817, 0.472, 0.7995], ["O", 0.6312, 0.8697, 0.808], ["Si", 0.1956, 0.6126, 0.6008], ["Si", 0.5522, 0.1381, 0.6581], ["O", 0.9971, 0.8978, 0.4542], ["Si", 0.207, 0.2781, 0.622], ["O", 0.4515, 0.1243, 0.9393], ["O", 0.4883, 0.7084, 0.5858], ["O", 0.087, 0.1732, 0.9058], ["O", 0.9912, 0.725, 0.5017], ["O", 0.9461, 0.3618, 0.8896], ["Si", 0.8434, 0.376, 0.6876], ["Si", 0.1665, 0.8671, 0.61], ["O", 0.8709, 0.7066, 0.6023], ["O", 0.2551, 0.919, 0.6435], ["O", 0.6978, 0.4476, 0.9479], ["O", 0.4232, 0.4579, 0.7681], ["Si", 0.4877, 0.9937, 0.5231], ["O", 0.0053, 0.4807, 0.8275], ["O", 0.8056, 0.9202, 0.8571], ["Si", 0.4158, 0.2428, 0.9132], ["Si", 0.7148, 0.5221, 0.7555], ["Si", 0.2881, 0.0435, 0.6635], ["O", 0.8766, 0.3092, 0.7943], ["O", 0.6972, 0.223, 0.8325], ["O", 0.03, 0.5836, 0.8979]]}, "structure_after_r2scan": {"lattice_angstrom": [[11.361, 0.0, 0.0], [0.0, 11.361, 0.0], [0.0, 0.0, 33.941]], "sites_fractional": [["Ge", 0.0339, 0.9972, 0.417], ["Ge", 0.2085, 0.2052, 0.427], ["Ge", 0.0234, 0.5852, 0.4129], ["Ge", 0.2546, 0.7516, 0.406], ["Ge", 0.4529, 0.9608, 0.4294], ["Ge", 0.7912, 0.2649, 0.4148], ["Ge", 0.5126, 0.5169, 0.4294], ["Ge", 0.6762, 0.6698, 0.4265], ["Ge", 0.108, 0.406, 0.3813], ["Ge", 0.3765, 0.1239, 0.3821], ["Ge", 0.1334, 0.8809, 0.3663], ["Ge", 0.3901, 0.6112, 0.3754], ["Ge", 0.6264, 0.3877, 0.381], ["Ge", 0.8796, 0.1046, 0.3767], ["Ge", 0.6192, 0.8629, 0.3847], ["Ge", 0.8536, 0.6567, 0.3758], ["Ge", 0.9985, 0.2519, 0.3379], ["Ge", 0.2602, 0.0123, 0.3326], ["Ge", 0.9972, 0.753, 0.3323], ["Ge", 0.2531, 0.4987, 0.3359], ["Ge", 0.5051, 0.2534, 0.3385], ["Ge", 0.7414, 0.989, 0.3372], ["Ge", 0.5016, 0.7516, 0.3355], ["Ge", 0.7551, 0.5018, 0.3356], ["Ge", 0.125, 0.125, 0.2929], ["Ge", 0.375, 0.375, 0.2929], ["Ge", 0.125, 0.625, 0.2929], ["Ge", 0.375, 0.875, 0.2929], ["Ge", 0.625, 0.125, 0.2929], ["Ge", 0.875, 0.375, 0.2929], ["Ge", 0.625, 0.625, 0.2929], ["Ge", 0.875, 0.875, 0.2929], ["Ge", 0.0, 0.0, 0.251], ["Ge", 0.25, 0.25, 0.251], ["Ge", 0.0, 0.5, 0.251], ["Ge", 0.25, 0.75, 0.251], ["Ge", 0.5, 0.0, 0.251], ["Ge", 0.75, 0.25, 0.251], ["Ge", 0.5, 0.5, 0.251], ["Ge", 0.75, 0.75, 0.251], ["Ge", 0.125, 0.375, 0.2092], ["Ge", 0.375, 0.125, 0.2092], ["Ge", 0.125, 0.875, 0.2092], ["Ge", 0.375, 0.625, 0.2092], ["Ge", 0.625, 0.375, 0.2092], ["Ge", 0.875, 0.125, 0.2092], ["Ge", 0.625, 0.875, 0.2092], ["Ge", 0.875, 0.625, 0.2092], ["Ge", 0.0, 0.25, 0.1674], ["Ge", 0.25, 0.0, 0.1674], ["Ge", 0.0, 0.75, 0.1674], ["Ge", 0.25, 0.5, 0.1674], ["Ge", 0.5, 0.25, 0.1674], ["Ge", 0.75, 0.0, 0.1674], ["Ge", 0.5, 0.75, 0.1674], ["Ge", 0.75, 0.5, 0.1674], ["Ge", 0.125, 0.125, 0.1255], ["Ge", 0.375, 0.375, 0.1255], ["Ge", 0.125, 0.625, 0.1255], ["Ge", 0.375, 0.875, 0.1255], ["Ge", 0.625, 0.125, 0.1255], ["Ge", 0.875, 0.375, 0.1255], ["Ge", 0.625, 0.625, 0.1255], ["Ge", 0.875, 0.875, 0.1255], ["Ge", 0.0042, 0.9962, 0.0851], ["Ge", 0.247, 0.258, 0.0842], ["Ge", 0.995, 0.5078, 0.0818], ["Ge", 0.2487, 0.7461, 0.0822], ["Ge", 0.5, 0.9972, 0.0841], ["Ge", 0.7532, 0.2482, 0.0844], ["Ge", 0.496, 0.5038, 0.0807], ["Ge", 0.749, 0.7423, 0.0823], ["Ge", 0.1431, 0.4027, 0.0438], ["Ge", 0.3691, 0.1256, 0.0442], ["Ge", 0.1078, 0.8611, 0.0403], ["Ge", 0.355, 0.6139, 0.0369], ["Ge", 0.6284, 0.3704, 0.0409], ["Ge", 0.8877, 0.1272, 0.0455], ["Ge", 0.6186, 0.865, 0.0426], ["Ge", 0.8573, 0.6135, 0.034], ["Ge", 0.0054, 0.2747, 0.0091], ["Ge", 0.2448, 0.9905, 0.0063], ["Ge", 0.9456, 0.7804, 0.9947], ["Ge", 0.26, 0.4776, 0.9834], ["Ge", 0.55, 0.1912, 0.009], ["Ge", 0.7547, 0.9974, 0.0096], ["Ge", 0.478, 0.7547, 0.9978], ["Ge", 0.7774, 0.4251, 0.9904], ["N", 0.6043, 0.0965, 0.6998], ["Si", 0.0822, 0.6427, 0.9281], ["N", 0.1648, 0.498, 0.6982], ["N", 0.4019, 0.9094, 0.7764], ["O", 0.2025, 0.1257, 0.6402], ["O", 0.9603, 0.7206, 0.8069], ["Si", 0.3768, 0.1836, 0.8147], ["O", 0.5232, 0.0877, 0.5478], ["O", 0.1647, 0.7124, 0.8339], ["O", 0.982, 0.5141, 0.4624], ["O", 0.33, 0.3044, 0.6125], ["Si", 0.1723, 0.157, 0.9398], ["Si", 0.5601, 0.1732, 0.7426], ["Si", 0.4773, 0.4196, 0.7233], ["N", 0.8896, 0.3061, 0.4497], ["Si", 0.5984, 0.147, 0.8618], ["Si", 0.8925, 0.8605, 0.7068], ["Si", 0.7194, 0.9511, 0.6004], ["Si", 0.5046, 0.8089, 0.7762], ["Si", 0.2265, 0.8509, 0.5414], ["O", 0.1215, 0.3433, 0.6419], ["O", 0.5316, 0.657, 0.6583], ["Si", 0.7903, 0.5958, 0.5677], ["O", 0.4024, 0.8793, 0.9114], ["O", 0.5551, 0.8515, 0.5298], ["O", 0.8731, 0.5478, 0.532], ["O", 0.684, 0.6692, 0.5482], ["Si", 0.8952, 0.9837, 0.842], ["O", 0.0776, 0.5728, 0.6291], ["Si", 0.4903, 0.7663, 0.9092], ["Si", 0.2993, 0.5442, 0.6821], ["O", 0.4475, 0.6872, 0.7953], ["Si", 0.0004, 0.3301, 0.8002], ["Si", 0.6526, 0.8814, 0.8486], ["O", 0.4881, 0.3194, 0.9298], ["N", 0.6542, 0.1021, 0.9872], ["O", 0.7119, 0.146, 0.7556], ["Si", 0.4974, 0.6675, 0.7053], ["O", 0.5954, 0.0064, 0.8592], ["O", 0.8071, 0.5221, 0.8577], ["N", 0.1567, 0.8878, 0.7792], ["N", 0.6383, 0.0659, 0.619], ["O", 0.2745, 0.0816, 0.8144], ["O", 0.786, 0.5984, 0.7648], ["O", 0.5876, 0.5939, 0.8466], ["O", 0.8958, 0.1004, 0.8697], ["O", 0.6416, 0.8324, 0.6007], ["N", 0.4741, 0.1571, 0.7796], ["O", 0.9891, 0.7355, 0.9469], ["O", 0.5251, 0.2497, 0.6439], ["O", 0.8435, 0.2039, 0.6965], ["Si", 0.4379, 0.3592, 0.6376], ["O", 0.3424, 0.8476, 0.4347], ["O", 0.6251, 0.3901, 0.8712], ["N", 0.3058, 0.5809, 0.6306], ["O", 0.1882, 0.7243, 0.9082], ["Si", 0.9378, 0.4713, 0.8679], ["O", 0.0334, 0.8972, 0.7073], ["O", 0.0192, 0.913, 0.8414], ["O", 0.8629, 0.7674, 0.6725], ["O", 0.1377, 0.2494, 0.5741], ["O", 0.603, 0.7942, 0.8826], ["O", 0.1403, 0.5669, 0.9629], ["Si", 0.0616, 0.3628, 0.5588], ["O", 0.3671, 0.5049, 0.8354], ["O", 0.0119, 0.5952, 0.7471], ["O", 0.771, 0.32, 0.6402], ["O", 0.7418, 0.4796, 0.5883], ["Si", 0.3146, 0.4347, 0.7973], ["O", 0.4149, 0.0466, 0.6569], ["Si", 0.1488, 0.9224, 0.7319], ["Si", 0.4552, 0.6003, 0.6207], ["O", 0.3491, 0.9214, 0.5362], ["Si", 0.0718, 0.8063, 0.8142], ["Si", 0.3704, 0.9769, 0.9432], ["N", 0.2292, 0.0211, 0.952], ["O", 0.8617, 0.0438, 0.7993], ["O", 0.1203, 0.2006, 0.9814], ["N", 0.9367, 0.4414, 0.6786], ["N", 0.4889, 0.0203, 0.4744], ["O", 0.3866, 0.9098, 0.9871], ["Si", 0.0675, 0.7847, 0.4708], ["O", 0.5016, 0.4652, 0.613], ["N", 0.1386, 0.3517, 0.4337], ["O", 0.1436, 0.4831, 0.566], ["N", 0.1104, 0.103, 0.4453], ["O", 0.7588, 0.3989, 0.7218], ["Si", 0.4534, 0.6156, 0.835], ["N", 0.9041, 0.3461, 0.9775], ["N", 0.3583, 0.642, 0.7124], ["O", 0.87, 0.7947, 0.747], ["Si", 0.7878, 0.1661, 0.7965], ["O", 0.1732, 0.831, 0.498], ["Si", 0.0144, 0.3648, 0.4658], ["Si", 0.9882, 0.2097, 0.8736], ["Si", 0.7911, 0.347, 0.594], ["N", 0.1291, 0.6901, 0.4357], ["N", 0.2042, 0.7306, 0.576], ["N", 0.4519, 0.1927, 0.8608], ["Si", 0.6453, 0.1234, 0.5706], ["O", 0.817, 0.9793, 0.7055], ["Si", 0.2917, 0.9435, 0.8047], ["Si", 0.2529, 0.76, 0.8679], ["O", 0.2379, 0.0004, 0.7072], ["O", 0.5791, 0.5343, 0.7267], ["O", 0.5594, 0.306, 0.7253], ["N", 0.5097, 0.6984, 0.9511], ["N", 0.7688, 0.631, 0.4642], ["Si", 0.8891, 0.6057, 0.4892], ["O", 0.2752, 0.2386, 0.92], ["O", 0.0525, 0.2318, 0.831], ["O", 0.5576, 0.7684, 0.7326], ["Si", 0.7521, 0.1035, 0.7086], ["O", 0.8465, 0.9151, 0.6165], ["Si", 0.8998, 0.7861, 0.6267], ["Si", 0.0667, 0.4632, 0.6611], ["Si", 0.9074, 0.6703, 0.766], ["Si", 0.6781, 0.4849, 0.8416], ["O", 0.9291, 0.3495, 0.5786], ["Si", 0.6251, 0.3324, 0.9147], ["O", 0.0381, 0.8102, 0.6285], ["O", 0.8492, 0.8984, 0.9817], ["O", 0.2926, 0.3019, 0.8114], ["N", 0.3963, 0.4194, 0.6821], ["O", 0.7058, 0.2535, 0.5692], ["O", 0.2777, 0.8888, 0.8501], ["O", 0.0569, 0.3603, 0.7579], ["O", 0.049, 0.3468, 0.511], ["Si", 0.1101, 0.4908, 0.7444], ["O", 0.7392, 0.019, 0.5581], ["O", 0.6569, 0.1956, 0.9032], ["Si", 0.5854, 0.7594, 0.5643], ["O", 0.3935, 0.6972, 0.8727], ["O", 0.2064, 0.5083, 0.7796], ["O", 0.1475, 0.9373, 0.5703], ["O", 0.668, 0.4401, 0.7956], ["O", 0.6197, 0.8383, 0.8047], ["Si", 0.186, 0.5899, 0.5976], ["Si", 0.5432, 0.1116, 0.6542], ["O", 0.988, 0.8857, 0.45], ["Si", 0.1987, 0.2525, 0.6173], ["O", 0.4463, 0.0933, 0.9342], ["O", 0.4775, 0.6823, 0.5822], ["O", 0.073, 0.1589, 0.9067], ["O", 0.9757, 0.7147, 0.4978], ["O", 0.9291, 0.3363, 0.8856], ["Si", 0.8329, 0.3458, 0.6834], ["Si", 0.1565, 0.8438, 0.6067], ["O", 0.8606, 0.6823, 0.5977], ["O", 0.2464, 0.8946, 0.6399], ["O", 0.6962, 0.4131, 0.945], ["O", 0.4149, 0.4319, 0.7647], ["Si", 0.4777, 0.9717, 0.5209], ["O", 0.9973, 0.4537, 0.8247], ["O", 0.7939, 0.8915, 0.8538], ["Si", 0.4113, 0.2138, 0.9092], ["Si", 0.7041, 0.4901, 0.7519], ["Si", 0.277, 0.0199, 0.6597], ["O", 0.8687, 0.28, 0.7912], ["O", 0.6888, 0.1917, 0.8281], ["O", 0.0132, 0.5598, 0.8957]]}, "definitions": "The barrier for holes is the channel's valence edge less the insulator's, and that for electrons is the insulator's conduction edge less the channel's. By our own rule, the glass's valence edge passes over one filled level for every 20 anions, which in oxides usually puts it 0.2 to 0.7 eV under the highest, and with nitrogen can put it further. Its conduction edge passes over up to as many empty levels that are spread over fewer than ten atoms.", "notes_on_the_results": {"why_null": "Most of this design's stacks have no gap, so charge can cross their interfaces and pin the line-up. The mean barriers are left null, as are those of each stack with no gap."}, "run_times": ["r²SCAN and HSE06 on the channel's crystal in our DFT code (8 atoms): 44 s on 16 vCPUs (Intel Xeon).", "melt, quench and vibrations of the glass with PET-MAD, 6 runs (121 atoms): 1,526 to 1,768 s each on 4 vCPUs (Intel Xeon).", "r²SCAN relaxation of the glass in our DFT code, 6 runs (121 atoms): 119 to 493 s each on 16 vCPUs (AMD EPYC, Intel Xeon).", "levels of the glass in our DFT code, once with HSE06 and twice with dielectric-dependent PBE0, 6 runs (121 atoms): 172 to 542 s each on 16 vCPUs (AMD EPYC, Intel Xeon).", "melt and quench of the insulator on the channel with PET-MAD, 10 runs (249 atoms): 1,104 to 3,005 s each on 16 vCPUs (AMD EPYC, Intel Xeon).", "r²SCAN relaxation of the stack in our DFT code, 10 runs (249 atoms): 272 to 632 s each on 16 vCPUs (AMD EPYC, Intel Xeon)."]}